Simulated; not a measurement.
{"formula": "Ta3VO8", "space_group": "Cm", "property": "band gap", "method": {"name": "HSE06, without phonons or spin–orbit coupling", "program": "dft", "known_error": "In our tests HSE06 left no gap in two magnets that are measured to have one of about 1 eV or more."}, "notes": ["The calculation keeps the crystal's symmetry, so it could miss a gap that needs orbitals or charges to order, or atoms to pair.", "The remaining notes are on the crystal's structure and ground state.", "r²SCAN+U can choose the wrong magnetic order, or give one to a crystal that really has none."], "caution": "The crystal's structure or ground state is in some doubt; see the notes after the results.", "structure": {"cell": {"a": 12.369, "b": 4.004, "c": 6.694, "beta": 106.7}, "sites": [["Ta", "2a", 0, 0, 0], ["Ta", "2a", 0.1056, 0, 0.5918], ["Ta", "2a", 0.3169, 0, 0.0195], ["V", "2a", 0.4147, 0, 0.6051], ["O", "2a", 0.0643, 0, 0.2916], ["O", "2a", 0.1495, 0, 0.9384], ["O", "2a", 0.2627, 0, 0.6729], ["O", "2a", 0.3532, 0, 0.2974], ["O", "2a", 0.4787, 0, 0.9572], ["O", "2a", 0.5861, 0, 0.5971], ["O", "2a", 0.8286, 0, 0.9802], ["O", "2a", 0.9557, 0, 0.6689]], "relaxed_in": "r²SCAN+U (U = 1 eV on V)", "starting_structure": "a calculated one from the Alexandria database"}, "values": {"band_gap_eV": 0.0, "sizes_of_the_largest_moments_within_atomic_spheres_μB": {"V": 2.03}}, "ground_state": {"method": "r²SCAN+U", "program": "dft", "energy_above_hull_meV_per_atom": 95, "band_gap_eV": 0.0, "band_gap_with_spin_orbit_eV": 0.0, "magnetic_order": "antiferromagnetic"}, "notes_on_the_results": {"notes": ["The valence and conduction bands overlap, by at least 0.44 eV.", "The remaining notes are on the crystal's structure and ground state.", "The crystal comes out as a metal with its U, which suits insulators: a U favours moments, and an order of charges or orbitals that would open a gap can be missed."]}, "run_times": {"this_property": ["HSE06 single point with band energies (24 atoms, 4×4×4 k-mesh, bands at 5 k-points, spin-polarised): 20 min on 32 vCPUs (Intel Xeon).", "PBEsol+U single point (24 atoms, 8 k-points, spin-polarised): 15 s on 4 vCPUs (AMD EPYC).", "PBEsol+U single point (24 atoms, 8 k-points, spin-polarised): 38 s on 16 vCPUs (Intel Xeon).", "HSE06 single point (24 atoms, 4×4×4 k-mesh, spin-polarised): 16 min on 32 vCPUs (Intel Xeon).", "Together these used 20 vCPU-hours."]}}